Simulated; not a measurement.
{"formula": "BaWO4", "space_group": "I4_1/a", "property": "Raman spectrum", "method": {"name": "harmonic modes at Γ, from force constants, Born charges and Raman tensors by perturbation theory in r²SCAN, with Placzek's formula for a powder's areas at 532 nm and 300 K, off resonance", "program": "The DFT code, with our own scripts for the modes, their symmetries and their areas", "known_error": "In our tests on 40 insulators, half of 110 measured Raman lines were met within 1.4%, and nine in ten within 7%; the line of largest area was the one that is measured strongest in 8 of 10 crystals (whose spectra we took from memory), and no efficiency was set against a measured one."}, "notes": ["Strongest means of largest area. Widths aren't calculated, and a narrow line may stand taller.", "The values leave out spin–orbit coupling.", "The remaining notes are on the crystal's structure and ground state.", "In a wide-gap oxide of Ti, V, Nb, Ta, Mo or W, the gap in r²SCAN is typically 0 to 15% below the measured edge of absorption, by our tests."], "structure": {"origin_choice": 2, "cell": {"a": 5.644, "c": 12.683}, "sites": [["Ba", "4a", 0, 0.25, 0.125], ["W", "4b", 0, 0.25, 0.625], ["O", "16f", 0.125, 0.0197, 0.7036]], "relaxed_in": "r²SCAN", "starting_structure": "a calculated one from the Materials Project"}, "values": {"lines_allowed_by_symmetry": 13, "strongest_line_cm-1": 938, "strongest_line_percent_of_area": 34, "strongest_line_efficiency_1e-9_per_cm_per_sr": 200, "total_efficiency_1e-9_per_cm_per_sr": 570, "lines": [{"frequency_cm-1": 62, "symmetry": "Bg", "area_percent_of_strongest": 12, "kinetic_energy_and_motion": "W 73%, O 15%; shifts WO₄ groups"}, {"frequency_cm-1": 78, "symmetry": "Eg", "area_percent_of_strongest": 16, "kinetic_energy_and_motion": "W 43%, Ba 38%, O 19%"}, {"frequency_cm-1": 101, "symmetry": "Eg", "area_percent_of_strongest": 4, "kinetic_energy_and_motion": "Ba 58%, W 30%"}, {"frequency_cm-1": 131, "symmetry": "Bg", "area_percent_of_strongest": 1, "kinetic_energy_and_motion": "Ba 88%"}, {"frequency_cm-1": 156, "symmetry": "Ag", "area_percent_of_strongest": 7, "kinetic_energy_and_motion": "O 100%; turns WO₄ groups"}, {"frequency_cm-1": 194, "symmetry": "Eg", "area_percent_of_strongest": 6, "kinetic_energy_and_motion": "O 89%; turns WO₄ groups"}, {"frequency_cm-1": 328, "symmetry": "Bg", "area_percent_of_strongest": 40, "kinetic_energy_and_motion": "O 99%; bends WO₄ groups"}, {"frequency_cm-1": 331, "symmetry": "Ag", "area_percent_of_strongest": 55, "kinetic_energy_and_motion": "O 100%; bends WO₄ groups"}, {"frequency_cm-1": 348, "symmetry": "Bg", "area_percent_of_strongest": 13, "kinetic_energy_and_motion": "O 96%; bends WO₄ groups"}, {"frequency_cm-1": 352, "symmetry": "Eg", "area_percent_of_strongest": 10, "kinetic_energy_and_motion": "O 93%; bends WO₄ groups"}, {"frequency_cm-1": 800, "symmetry": "Eg", "area_percent_of_strongest": 16, "kinetic_energy_and_motion": "O 88%; stretches W–O antisymmetrically"}, {"frequency_cm-1": 833, "symmetry": "Bg", "area_percent_of_strongest": 13, "kinetic_energy_and_motion": "O 87%; stretches W–O antisymmetrically"}, {"frequency_cm-1": 938, "symmetry": "Ag", "area_percent_of_strongest": 100, "kinetic_energy_and_motion": "O 100%; stretches W–O symmetrically"}], "optical_modes_by_where_symmetry_allows_them": {"Raman": "3Ag + 5Bg + 5Eg", "infrared": "4Au + 4Eu", "neither Raman nor infrared": "3Bu"}, "mean_electronic_permittivity": 3.27}, "measured": ["The measured highest Raman-active phonon that isn't an LO mode is 926 cm⁻¹, the highest Raman-active mode, at room temperature, by Raman scattering, on a single crystal (Manjón et al., arXiv:cond-mat/0605647, 2006).", "A measured frequency includes anharmonicity, which a harmonic one leaves out, and a mode that the measurement doesn't see can lie higher."], "ground_state": {"method": "r²SCAN", "program": "dft", "energy_above_hull_meV_per_atom": 0, "magnetic_order": "none"}, "notes_on_the_results": {"notes": ["This crystal's measured lines, matched by symmetry and order, are from Manjón et al. (arXiv:cond-mat/0605647; at 300 K) and as quoted by Manjón et al. (arXiv:cond-mat/0605647; at 300 K).", "A separate calculation of its harmonic spectrum, by frozen waves, found no imaginary mode at its own wavevectors.", "The remaining notes are on the crystal's structure and ground state.", "The crystal's relaxation began in space group C2/c with 12 atoms in the primitive cell, and ended within 0.03 Å of the higher symmetry of space group I4_1/a."]}, "run_times": {"this_property": ["r²SCAN DFPT Γ-point phonons, permittivity and Born charges with their ground state (12 atoms, 45 k-points, 45-point k-mesh for the density and further k-points of its own for the field's response): 12 s on 16 vCPUs (AMD EPYC).", "r²SCAN DFPT Raman tensors and χ⁽²⁾ with their ground state (12 atoms, 3×3×3 k-mesh, 3×3×3 k-mesh for the density and further k-points of its own for the field's response): 30 s on 16 vCPUs (AMD EPYC).", "Together these used 11 vCPU-minutes."]}}